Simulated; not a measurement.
{"material": "amorphous Ge₂₅In₁₆Sb₁₁Se₄₈", "family": "infrared chalcogenide glasses", "design": {"base": "Se", "second": "Ge", "second_percent": 25, "third": "In", "third_percent": 16, "fourth": "Sb", "fourth_percent": 11}, "nominal_atomic_percent": {"Ge": 25.0, "In": 16.0, "Sb": 11.0, "Se": 48.0}, "method": "One cell of this glass, which learned potentials quenched from the melt and DFT then relaxed. One cell's values scatter about the glass's. The melts were cooled under a load, which was chosen to bring six trial glasses near their measured densities. So fast a quench leaves more disorder than a real glass has, and the composition may really crystallise or unmix. VASP then calculated the cells in r²SCAN+rVV10 at one k-point, without spin. A cell counts as relaxed if no force is over 0.15 eV/Å. A learned potential proposes how the ions follow a strain or a field, and directions in which it slides are pinned. That can leave one cell's modulus a fifth too high. The moduli are Voigt's averages, an upper bound. Neighbours are counted within 0.4 Å of the sum of their covalent radii but not across four-membered rings, and their means are over the atoms. The mean bond length averages each kind of bond's median. The formation energy is from the elements' crystals and molecules, whose runs had their own cutoff and k-meshes, with no correction. The electrons' responses are plain r²SCAN's. The spectrum is of independent electrons on a finer mesh, with the empty bands raised by HSE06's shift. Tauc's line is fitted where α is 100,000 to 400,000 per cm. The index is at 1550 nm, from that spectrum alone. The index leaves out the defects' absorption, below the Tauc gap or under 0.25 eV in r²SCAN. A nearly gapless cell's index can be a fifth from the others'.", "check_against_measurements": {"summary": "Against measurements on chalcogenide films and glasses, this method's mean error, and its root-mean-square error in a change, were: density 3% low and 4% (32 cases, and 1 with no value); Young's modulus 14% low and 20% (32 cases); index 7% high and 11% (18 cases); dielectric constant κ 4% high and 24% (8 cases, and 2 with no value); Tauc gap 22% low and 29% (27 cases). Over amorphous materials of all sorts, they were 1% high and 2% for 50 bond lengths, and 1% high and 13% for 53 coordination numbers. Between like materials the Tauc gap did no better than predicting no change. There were too few cases to judge dielectric constant κ. No formation energy or thermal conductivity was compared.", "properties": {"density": {"bar": "met", "least_change_taken_as_resolved": "10%"}, "Young's modulus": {"bar": "missed, with an error in a change of 20%, against a bar of 13% and 44% for predicting no change", "least_change_taken_as_resolved": "22%"}, "refractive index": {"bar": "missed, with an error in a change of 11%, against a bar of 3.5% and 22% for predicting no change", "least_change_taken_as_resolved": "13%"}, "mean bond length": {"bar": "missed, with an error in a change of 2.7% among films, against a bar of 2% and 22% for predicting no change", "least_change_taken_as_resolved": "4%"}, "mean coordination number": {"bar": "missed, with an error in a change of 13% (15% among films), against a bar of 10% and 69% for predicting no change", "least_change_taken_as_resolved": "17%"}}, "failed": {"Tauc gap, between like materials": "an error in a change of 29%, against a bar of 9% and 24% for predicting no change"}}, "atoms_in_the_cell": {"Ge": 26, "In": 17, "Sb": 11, "Se": 50}, "density_g_per_cm3": 5.093, "youngs_modulus_gpa": 25.922, "mean_coordination": 3.173, "mean_bond_length_angstrom": 2.636, "formation_energy_ev_per_atom": -0.257, "static_dielectric_constant": 19.996, "refractive_index": 3.405, "tauc_gap_ev": 0.956, "bulk_modulus_gpa": 19.43, "shear_modulus_gpa": 10.145, "electronic_dielectric_constant": 10.206, "hse06_gap_between_levels_at_gamma_ev": 1.022, "failures": [], "structure_from_the_learned_potential": {"cubic_cell_side_angstrom": 14.305, "positions_angstrom": {"Ge": [[0.141, 9.485, 1.457], [0.993, 8.178, 13.831], [9.095, 12.83, 1.855], [4.489, 11.997, 8.38], [10.699, 10.074, 3.665], [5.18, 4.137, 8.361], [2.562, 6.423, 0.484], [12.846, 2.838, 0.382], [8.491, 1.25, 13.992], [2.173, 2.749, 1.683], [3.12, 1.12, 9.073], [6.975, 2.578, 7.477], [5.791, 6.347, 0.361], [6.879, 5.705, 11.288], [7.035, 12.34, 13.592], [8.729, 10.841, 6.715], [0.078, 13.537, 1.993], [13.14, 7.291, 13.023], [10.839, 0.435, 10.728], [6.35, 12.679, 5.757], [3.251, 6.739, 6.664], [1.898, 7.07, 3.63], [7.78, 6.062, 7.41], [2.133, 0.304, 1.042], [9.857, 0.366, 7.257], [11.056, 4.076, 6.634]], "In": [[5.156, 9.55, 5.685], [9.921, 5.271, 13.849], [3.34, 5.647, 11.461], [10.592, 7.343, 10.293], [5.742, 0.615, 2.163], [13.426, 1.515, 7.532], [12.084, 1.3, 4.522], [7.518, 9.98, 10.142], [10.063, 9.758, 13.806], [4.098, 3.594, 4.499], [14.177, 0.962, 11.508], [2.876, 13.773, 4.504], [7.804, 13.513, 9.917], [0.974, 12.395, 8.576], [0.119, 8.642, 9.92], [11.008, 7.606, 6.391], [0.697, 11.93, 12.642]], "Sb": [[6.989, 11.62, 2.965], [10.462, 5.689, 4.4], [13.278, 4.769, 12.112], [12.846, 8.487, 3.387], [8.16, 9.133, 3.688], [5.716, 10.448, 0.69], [9.637, 12.95, 13.564], [0.53, 9.87, 5.147], [7.602, 5.965, 4.759], [7.741, 8.419, 0.885], [14.241, 4.616, 9.335]], "Se": [[12.476, 0.737, 2.033], [10.653, 3.448, 1.198], [6.088, 0.27, 13.767], [5.35, 0.459, 4.906], [0.367, 12.709, 4.212], [3.072, 12.838, 10.118], [2.068, 14.118, 13.002], [12.165, 2.332, 9.585], [8.578, 1.426, 10.936], [8.546, 8.302, 11.827], [11.111, 10.279, 6.075], [12.084, 0.992, 13.021], [4.697, 3.03, 1.849], [1.873, 6.627, 9.455], [8.996, 7.978, 8.182], [3.112, 11.671, 6.432], [5.15, 7.333, 12.367], [6.726, 3.487, 5.111], [13.578, 11.648, 0.567], [9.414, 11.549, 9.106], [8.444, 0.8, 2.361], [8.581, 4.133, 8.509], [5.286, 9.767, 8.68], [10.632, 4.927, 11.333], [9.805, 2.171, 5.513], [1.787, 4.674, 13.236], [4.096, 6.318, 4.103], [12.603, 6.889, 8.481], [1.968, 2.002, 4.113], [12.103, 13.782, 6.502], [0.804, 7.073, 5.741], [13.57, 12.834, 10.614], [11.108, 12.308, 3.005], [1.447, 0.382, 7.327], [13.378, 3.321, 5.635], [5.947, 13.87, 8.08], [3.693, 13.04, 2.007], [11.427, 7.295, 0.405], [12.301, 9.036, 11.549], [8.778, 13.101, 5.571], [0.674, 5.913, 2.047], [5.686, 6.53, 8.44], [7.374, 4.65, 13.631], [5.035, 3.763, 10.764], [6.207, 11.948, 11.386], [1.629, 2.562, 10.507], [13.971, 10.276, 7.951], [3.064, 4.2, 7.116], [2.221, 9.4, 2.874], [1.781, 9.636, 12.0]]}}, "structure_relaxed_by_dft": {"cubic_cell_side_angstrom": 14.384, "positions_angstrom": {"Ge": [[0.539, 10.275, 1.49], [0.921, 8.492, 14.148], [8.967, 12.795, 1.924], [4.385, 11.89, 8.628], [11.047, 10.076, 3.654], [5.253, 4.271, 8.423], [2.542, 6.672, 0.487], [12.7, 2.835, 0.453], [8.306, 1.139, 14.047], [2.06, 2.692, 1.763], [3.059, 1.243, 9.049], [7.012, 2.69, 7.498], [5.855, 6.463, 0.468], [6.99, 5.884, 11.424], [6.868, 12.313, 13.601], [9.064, 11.01, 7.037], [14.191, 13.509, 1.854], [13.286, 7.378, 13.177], [10.742, 0.527, 10.757], [6.185, 12.863, 5.968], [3.2, 6.672, 6.828], [1.942, 6.979, 3.826], [7.909, 6.24, 7.412], [1.883, 0.235, 1.074], [9.773, 0.498, 7.223], [11.112, 4.001, 6.519]], "In": [[4.798, 9.713, 5.166], [9.961, 5.184, 13.859], [3.447, 5.69, 11.633], [10.72, 7.286, 10.37], [5.555, 0.523, 2.157], [13.45, 1.526, 7.527], [12.178, 1.142, 4.524], [7.791, 10.045, 10.085], [10.442, 9.871, 14.018], [4.132, 3.332, 4.608], [14.053, 0.994, 11.478], [2.74, 13.808, 4.52], [7.633, 13.54, 9.961], [0.932, 12.556, 8.878], [0.214, 8.74, 10.105], [11.493, 7.486, 6.38], [0.497, 12.04, 12.709]], "Sb": [[6.939, 11.438, 3.13], [10.663, 5.703, 4.342], [13.479, 4.832, 12.271], [13.146, 8.623, 2.775], [8.479, 9.079, 3.691], [5.722, 10.393, 0.758], [9.432, 12.947, 13.663], [0.185, 9.768, 4.994], [7.793, 6.039, 4.764], [7.898, 8.504, 0.858], [0.055, 4.622, 9.498]], "Se": [[12.332, 0.7, 1.966], [10.497, 3.391, 1.255], [5.876, 0.127, 13.759], [5.198, 0.595, 4.918], [0.128, 12.806, 4.106], [3.007, 13.396, 10.25], [1.883, 14.237, 13.108], [12.295, 2.41, 9.628], [8.442, 1.367, 11.067], [8.681, 8.346, 11.83], [11.912, 10.091, 6.017], [11.949, 1.088, 13.027], [4.566, 2.965, 1.839], [1.922, 6.627, 9.703], [9.405, 7.998, 8.098], [3.2, 11.848, 6.285], [5.206, 7.459, 12.53], [6.814, 3.569, 5.124], [13.137, 11.91, 0.299], [9.652, 11.897, 9.425], [8.234, 0.676, 2.373], [8.663, 4.248, 8.42], [6.683, 10.231, 7.673], [10.802, 4.866, 11.389], [9.846, 2.141, 5.3], [1.848, 4.769, 13.416], [4.085, 6.083, 4.357], [12.841, 6.897, 8.664], [1.836, 1.973, 4.183], [12.059, 13.858, 6.611], [0.612, 7.029, 5.8], [13.408, 12.886, 10.638], [11.014, 12.408, 3.159], [1.341, 0.306, 7.355], [13.428, 3.267, 5.553], [5.762, 13.989, 8.185], [3.55, 13.069, 2.017], [11.502, 7.127, 0.38], [12.408, 9.057, 11.601], [8.658, 13.175, 5.762], [0.808, 5.886, 2.12], [5.727, 6.691, 8.339], [7.382, 4.722, 13.674], [5.115, 3.846, 10.804], [6.119, 11.75, 11.342], [1.614, 2.551, 10.713], [1.054, 10.118, 8.142], [3.096, 4.161, 7.28], [2.504, 9.207, 3.263], [1.776, 9.795, 12.212]]}}, "run_times": ["melt and quench on a learned NEP in LAMMPS, and an anneal on PET-MAD-S 1.6, 6 runs (96 to 104 atoms): 774 to 1,255 s each on 4 vCPUs (AMD EPYC, Intel Xeon).", "r²SCAN+rVV10 relaxation in VASP, 6 runs (96 to 104 atoms): 270 to 1,369 s each on 16 vCPUs (AMD EPYC, Intel Xeon).", "r²SCAN response to a field in VASP, 4 runs (96 to 104 atoms): 1,604 to 2,957 s each on 16 vCPUs (AMD EPYC, Intel Xeon).", "r²SCAN+rVV10 force constants in VASP, 4 runs (96 to 104 atoms): 416 to 665 s each on 16 vCPUs (AMD EPYC, Intel Xeon).", "r²SCAN+rVV10 elastic constants in VASP, 6 runs (96 to 104 atoms): 546 to 1,120 s each on 16 vCPUs (AMD EPYC, Intel Xeon).", "HSE06 levels in VASP, 4 runs (96 to 104 atoms): 100 to 249 s each on 16 vCPUs (AMD EPYC, Intel Xeon).", "r²SCAN optical spectrum in VASP, 4 runs (96 to 104 atoms): 271 to 400 s each on 16 vCPUs (AMD EPYC, Intel Xeon)."]}